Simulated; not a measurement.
{"formula": "Ta2NbSe2S4", "space_group": "Cm", "property": "one free layer's structure and bands, and the energy to peel it off the crystal", "method": {"name": "r²SCAN+rVV10, with HSE06 for the gap that is marked so", "program": "dft", "known_error": "Layers with moments or a Hubbard U are all but untested against measurement, and in our tests of r²SCAN+rVV10 on others its exfoliation energies lay within the wide scatter of measurements for three crystals and 35% under the one measurement for a fourth, the gaps of 11 monolayers were on average a fifth narrower than tunnelling spectra give on a substrate (which itself narrows them), and the ionisation energies of three dichalcogenides were within 0.15 eV of the usual values on a substrate, so that with the narrow gaps their affinities came out 0.4 to 0.6 eV too large, while wide-gap BN's ionisation energy was 1.5 eV too small. Those tests were all without HSE06."}, "notes": ["The gap is called direct or indirect in the zone of the layer's magnetic cell.", "X lies along the layer's a, and Y along its b.", "Here k is in the reciprocal vectors of the layer's cell.", "The layer is polar, so its ionisation energies and affinities are for its lower face and then its upper one, by the heights in its structure.", "The layer's other figures leave out spin–orbit coupling.", "The free layer keeps the order of spins that it has within the crystal, and no other was tried.", "The shortest contact between the crystal's layers is Se–S.", "The layer was relaxed with about 14 Å of vacuum between its images, keeping its symmetry, and wasn't tested for distortions or unstable vibrations. Its cell is converged to about 0.3% by its stress, with any steps made between relaxations in fixed cells.", "The space group and the ground state are the bulk crystal's, as are the sizes of the errors in the later notes, though their warnings about the method hold for the layer too.", "The remaining notes are on the crystal's structure and ground state.", "r²SCAN+rVV10 can give a metal moments that are too large, or that the real one lacks, and can choose the wrong order."], "caution": "Some of these results are doubtful; see the notes after them.", "values": {"exfoliation_energy_meV_per_Å2": 21.5, "exfoliation_energy_meV_per_atom": 71, "exfoliation_energy_from_a_better_stacking_meV_per_Å2": 22.1, "layer_band_gap_eV": 0.11, "layer_gap_is_direct": false, "layer_least_direct_gap_eV": 0.44, "layer_valence_top_at": "a point near k = (0.02, 0.35)", "layer_conduction_bottom_at": "X", "layer_band_gap_hse06_eV": 0.5, "layer_band_gap_with_spin_orbit_eV": 0.06, "layer_ionisation_energy_eV": [6.01, 5.83], "layer_electron_affinity_eV": [5.9, 5.72], "layer_step_in_vacuum_level_eV": 0.18, "layer_magnetic_order": "antiferromagnetic", "layer_thickness_between_outermost_nuclei_Å": 3.28, "layer_strain_when_freed_percent": 0.0, "layer_spacing_in_the_crystal_Å": 6.3, "shortest_contact_between_layers_Å": 3.6}, "structure": {"free_layer": {"layer_group_in_its_standard_setting": "cm11", "cell": {"a": 5.86, "b": 10.085, "gamma": 90.0}, "columns": ["element", "x", "y", "height_Å", "moment_within_its_sphere_μB"], "atoms": [["Ta", 0.2468, 0.1649, -0.082, 0.13], ["Ta", 0.2468, 0.8351, -0.082, 0.13], ["Ta", 0.7468, 0.3351, -0.082, -0.13], ["Ta", 0.7468, 0.6649, -0.082, -0.13], ["Nb", 0.2518, 0.5, -0.074, -0.55], ["Nb", 0.7518, 0.0, -0.074, 0.55], ["Se", 0.0809, 0.3323, 1.641, 0.01], ["Se", 0.0809, 0.6677, 1.641, 0.01], ["Se", 0.5809, 0.1677, 1.641, -0.01], ["Se", 0.5809, 0.8323, 1.641, -0.01], ["S", 0.0863, 0.0, -1.641, 0.01], ["S", 0.5863, 0.5, -1.641, -0.01], ["S", 0.0809, 0.3321, -1.587, 0.0], ["S", 0.0809, 0.6679, -1.587, 0.0], ["S", 0.5809, 0.1679, -1.587, 0.0], ["S", 0.5809, 0.8321, -1.587, 0.0], ["S", 0.0857, 0.0, 1.47, 0.0], ["S", 0.5857, 0.5, 1.47, 0.0]], "relaxed_in": "r²SCAN+rVV10"}, "bulk_crystal": {"cell": {"a": 5.86, "b": 10.085, "c": 6.59, "beta": 106.95}, "sites": [["Ta", "4b", 0, 0.1649, 0], ["Nb", "2a", 0.4952, 0, 0.0012], ["Se", "4b", 0.2549, 0.3323, 0.2725], ["S", "2a", 0.0797, 0, 0.7527], ["S", "2a", 0.242, 0, 0.2467], ["S", "4b", 0.0871, 0.3323, 0.7606]], "relaxed_in": "r²SCAN+rVV10", "starting_structure": "a calculated one, made by putting other elements into a structure from the Materials Project or the Crystallography Open Database and relaxing it with the learned potential PET-OMat"}}, "ground_state": {"method": "r²SCAN+rVV10", "program": "dft", "energy_above_hull_meV_per_atom": 12, "magnetic_order": "antiferromagnetic"}, "notes_on_the_results": {"notes": ["By an estimate from runs of rigid layers, the crystal would gain 0.6 meV/Å² by sliding its layers to another stacking.", "Where the edges lie is less sure than the gap, since other valleys may come close.", "In HSE06, by the DFT code, at the same positions and without spin–orbit coupling or a dipole correction, the layer's gap is 0.50 eV. The crystal's gap in HSE06 is 0.40 eV.", "In the DFT code's r²SCAN+rVV10, with no dipole correction, the layer's gap is 0.06 eV with spin–orbit coupling and 0.11 eV without. The run with the coupling was started with the spins along the layer's normal.", "The cell given is the layer's magnetic one, with 2 times the area of its chemical cell.", "r²SCAN can give a metal moments that the real one lacks, so the layer's may be false, and so may the gap that it has with them.", "The remaining notes are on the crystal's structure and ground state.", "Spin–orbit coupling takes the ground state's density of states at the Fermi level from 0.22 to 0.28 per eV per atom."]}, "run_times": {"this_property": ["r²SCAN+rVV10 single point, 9 runs (18 atoms, spin-polarised): from 17 s (18 k-points, cell with vacuum) to 3.8 min (660 k-points) on 16 vCPUs (AMD EPYC), summing to 22 min.", "r²SCAN+rVV10 relaxation in a fixed cell, 3 runs (18 atoms, 60 k-points, spin-polarised, cell with vacuum): from 51 s to 69 s (both of those: 4 steps) on 16 vCPUs (AMD EPYC), summing to 2.9 min.", "r²SCAN+rVV10 single point with band energies, 7 runs (18 atoms, spin-polarised, cell with vacuum): from 31 s (12 k-points, bands at 13 k-points) to 2.0 min (18 k-points, bands at 78 k-points) on 16 vCPUs (AMD EPYC), summing to 10 min.", "HSE06 single point with band energies, 4 runs (18 atoms, spin-polarised): from 81 s (6 k-points, bands at 3 k-points, cell with vacuum) to 3.6 min (6 k-points, bands at 12 k-points, cell with vacuum) on 32 vCPUs (AMD EPYC), summing to 8.6 min.", "PBEsol+U single point, 2 runs (18 atoms, spin-polarised): 13 s (8 k-points) and 17 s (4 k-points, cell with vacuum) on 4 vCPUs (AMD EPYC).", "HSE06 single point, 2 runs (18 atoms, spin-polarised): 4.1 min (6 k-points, cell with vacuum) and 5.7 min (48 k-points) on 32 vCPUs (AMD EPYC).", "r²SCAN+rVV10+SOC single point with band energies (18 atoms, 12 k-points, bands at 13 k-points, cell with vacuum): 8.1 min on 16 vCPUs (AMD EPYC).", "Together these used 21 vCPU-hours."]}}